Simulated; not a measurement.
{"series": "Core levels of the products of the adsorption of the disubstituted silanes, SiH2X2, on bare InP(110)", "what_changes": "the group X", "about": "These values are gathered from the members' own records, and the series may have further members that aren't given here. A pair of members is compared in the methods that have both. The methods disagree on it if two put it in opposite orders, each by more than any stated margin, and it's otherwise too close to tell if one is within that margin. Signs are counted likewise. A percentage is null where the mean size is within the margin. Agreement between methods doesn't show that they're right.", "quantities": [{"quantity": "Si 2p3/2 binding energy from the clean face's vacuum level, in eV", "methods_and_checks": ["Plane-wave PAW DFT in VASP 6.6.1, as the difference of total energies with and without a core hole, corrected on a surface for the hole's periodic images. Each functional takes the same structure, which r²SCAN+rVV10 in our DFT code relaxed, mostly from a learned potential's proposal. Each element's binding energies are tied to one measured line, so the functionals' agreement on their size shows little, and it's their changes between members that test them. The runs have a frozen core, and on our test molecules r²SCAN's 2p shifts of Al, Si, P and S were on average 6 to 7% larger than all-electron PySCF's, by up to 0.6 eV, and some metals' were off by as large a share or more. A small shift whose initial- and final-state parts nearly cancel can be off by a larger one. A member with unlike atoms of an element gives the sort that its note names. Unless the quantity names an element, that atom can be of another element from one member to the next, as the one that binds comes first. Outside metals each face has its own zero, its vacuum level, so a change of binding energy between faces includes that of their potentials, and spectra wouldn't show it as it stands. Members can differ in their site and coverage, and their own records have the known errors."], "members": [{"member": "SiH2Cl2", "note": "2p3/2 of Si in ClH2Si, bonded to 2 H and Cl, and to P of the surface; its sort is unchecked against measurements", "r²SCAN": 106.52, "HSE06": 106.55, "PBEsol": 106.36}, {"member": "SiH2I2", "note": "2p3/2 of Si in H2ISi, bonded to 2 H and I, and to P of the surface; its sort is unchecked against measurements", "r²SCAN": 106.25, "HSE06": 106.29, "PBEsol": 106.12}], "agreement": {"margin": 0.1, "all methods": {"on_each_member's_sign": {"agree": 2, "disagree": 0}, "on_each_pair's_order": {"agree": 1, "disagree": 0}}, "HSE06 against r²SCAN": {"on_each_member's_sign": {"agree": 2, "disagree": 0}, "on_each_pair's_order": {"agree": 1, "disagree": 0}, "mean_difference": 0.035, "mean_absolute_difference_as_percent_of_the_mean_size": 0.0, "mean_absolute_difference_in_changes_between_members_as_percent_of_their_mean_size": 3.7}, "PBEsol against r²SCAN": {"on_each_member's_sign": {"agree": 2, "disagree": 0}, "on_each_pair's_order": {"agree": 1, "disagree": 0}, "mean_difference": -0.145, "mean_absolute_difference_as_percent_of_the_mean_size": 0.1, "mean_absolute_difference_in_changes_between_members_as_percent_of_their_mean_size": 11.1}}}, {"quantity": "shift of the named atom's line from the free molecule's, in eV", "methods_and_checks": ["Plane-wave PAW DFT in VASP 6.6.1, as the difference of total energies with and without a core hole, corrected on a surface for the hole's periodic images. Each functional takes the same structure, which r²SCAN+rVV10 in our DFT code relaxed, mostly from a learned potential's proposal. Each element's binding energies are tied to one measured line, so the functionals' agreement on their size shows little, and it's their changes between members that test them. The runs have a frozen core, and on our test molecules r²SCAN's 2p shifts of Al, Si, P and S were on average 6 to 7% larger than all-electron PySCF's, by up to 0.6 eV, and some metals' were off by as large a share or more. A small shift whose initial- and final-state parts nearly cancel can be off by a larger one. A member with unlike atoms of an element gives the sort that its note names. Unless the quantity names an element, that atom can be of another element from one member to the next, as the one that binds comes first. Outside metals each face has its own zero, its vacuum level, so a change of binding energy between faces includes that of their potentials, and spectra wouldn't show it as it stands. Members can differ in their site and coverage, and their own records have the known errors."], "members": [{"member": "SiH2Cl2", "note": "2p3/2 of Si in ClH2Si, bonded to 2 H and Cl, and to P of the surface; counted from free SiH2Cl2's Si bonded to 2 H and 2 Cl; its sort is unchecked against measurements", "r²SCAN": -2.32, "HSE06": -2.33, "PBEsol": -2.38}, {"member": "SiH2I2", "note": "2p3/2 of Si in H2ISi, bonded to 2 H and I, and to P of the surface; counted from free SiH2I2's Si bonded to 2 H and 2 I; its sort is unchecked against measurements", "r²SCAN": -1.78, "HSE06": -1.78, "PBEsol": -1.84}], "agreement": {"margin": 0.1, "all methods": {"on_each_member's_sign": {"agree": 2, "disagree": 0}, "on_each_pair's_order": {"agree": 1, "disagree": 0}}, "HSE06 against r²SCAN": {"on_each_member's_sign": {"agree": 2, "disagree": 0}, "on_each_pair's_order": {"agree": 1, "disagree": 0}, "mean_difference": -0.005, "mean_absolute_difference_as_percent_of_the_mean_size": 0.2, "mean_absolute_difference_in_changes_between_members_as_percent_of_their_mean_size": 1.9}, "PBEsol against r²SCAN": {"on_each_member's_sign": {"agree": 2, "disagree": 0}, "on_each_pair's_order": {"agree": 1, "disagree": 0}, "mean_difference": -0.06, "mean_absolute_difference_as_percent_of_the_mean_size": 2.9, "mean_absolute_difference_in_changes_between_members_as_percent_of_their_mean_size": 0.0}}}, {"quantity": "shift from the substrate's own line, of a surface atom that the species has changed, in eV", "methods_and_checks": ["Plane-wave PAW DFT in VASP 6.6.1, as the difference of total energies with and without a core hole, corrected on a surface for the hole's periodic images. Each functional takes the same structure, which r²SCAN+rVV10 in our DFT code relaxed, mostly from a learned potential's proposal. Each element's binding energies are tied to one measured line, so the functionals' agreement on their size shows little, and it's their changes between members that test them. The runs have a frozen core, and on our test molecules r²SCAN's 2p shifts of Al, Si, P and S were on average 6 to 7% larger than all-electron PySCF's, by up to 0.6 eV, and some metals' were off by as large a share or more. A small shift whose initial- and final-state parts nearly cancel can be off by a larger one. A member with unlike atoms of an element gives the sort that its note names. Unless the quantity names an element, that atom can be of another element from one member to the next, as the one that binds comes first. Outside metals each face has its own zero, its vacuum level, so a change of binding energy between faces includes that of their potentials, and spectra wouldn't show it as it stands. Members can differ in their site and coverage, and their own records have the known errors."], "members": [{"member": "SiH2Cl2", "note": "3d5/2 of surface In bonded to 3 P, and to Cl of the species; its sort is unchecked against measurements", "r²SCAN": 0.08, "HSE06": 0.09, "PBEsol": 0.08}, {"member": "SiH2I2", "note": "3d5/2 of surface In bonded to 3 P, and to I of the species; its sort is unchecked against measurements", "r²SCAN": 0.13, "HSE06": 0.13, "PBEsol": 0.13}], "agreement": {"margin": 0.1, "all methods": {"on_each_member's_sign": {"agree": 1, "disagree": 0, "too_close_to_tell": 1}, "on_each_pair's_order": {"agree": 0, "disagree": 0, "too_close_to_tell": 1}}, "HSE06 against r²SCAN": {"on_each_member's_sign": {"agree": 1, "disagree": 0, "too_close_to_tell": 1}, "on_each_pair's_order": {"agree": 0, "disagree": 0, "too_close_to_tell": 1}, "mean_difference": 0.005, "mean_absolute_difference_as_percent_of_the_mean_size": 4.8, "mean_absolute_difference_in_changes_between_members_as_percent_of_their_mean_size": null}, "PBEsol against r²SCAN": {"on_each_member's_sign": {"agree": 1, "disagree": 0, "too_close_to_tell": 1}, "on_each_pair's_order": {"agree": 0, "disagree": 0, "too_close_to_tell": 1}, "mean_difference": 0.0, "mean_absolute_difference_as_percent_of_the_mean_size": 0.0, "mean_absolute_difference_in_changes_between_members_as_percent_of_their_mean_size": null}}}]}